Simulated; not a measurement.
{"formula": "CsAcPdO3", "space_group": "C2/m", "property": "electric field gradients and quadrupole couplings", "method": {"name": "r²SCAN", "program": "dft", "known_error": "In our tests on 74 crystals, 83 quadrupole couplings of various elements lay typically 10% from the measured ones, and within 25% four times in five, though small ones can be far off."}, "notes": ["The gradients are for atoms at rest. Vzz is the tensor's principal value of largest size. A coupling is the size of eQVzz/h, for the isotope's tabulated quadrupole moment Q (Stone, IAEA, INDC(NDS)-0833, 2021). A site's number counts its element's sites in the structure's order.", "We haven't compared a gradient at Ac with measurement, so the known error doesn't cover it.", "The values leave out spin–orbit coupling."], "caution": "The crystal's structure or ground state is in some doubt; see the notes after the results.", "structure": {"cell": {"a": 13.957, "b": 4.062, "c": 8.294, "beta": 105.17}, "sites": [["Cs", "4i", 0.139, 0, 0.0625], ["Pd", "4i", 0.4906, 0, 0.7073], ["Ac", "4i", 0.1494, 0, 0.5796], ["O", "4i", 0.0086, 0, 0.3204], ["O", "4i", 0.3361, 0, 0.6229], ["O", "4i", 0.3577, 0, 0.2326]], "relaxed_in": "r²SCAN", "starting_structure": "a calculated one from the Alexandria database"}, "values": {"sites": {"Cs": {"Vzz_1e21_V_per_m2": -11.5, "asymmetry": 0.11, "isotope": "133Cs", "quadrupole_coupling_size_MHz": 0.953, "highest_NQR_line_MHz": 0.204}, "Pd": {"Vzz_1e21_V_per_m2": null}, "Ac": {"Vzz_1e21_V_per_m2": 14.8, "asymmetry": 0.35}, "O1": {"Vzz_1e21_V_per_m2": 14.8, "asymmetry": 0.3, "Vzz_axis": "along b (towards a neighbouring Pd)", "isotope": "17O", "quadrupole_coupling_size_MHz": 9.17, "highest_NQR_line_MHz": 2.71}, "O2": {"Vzz_1e21_V_per_m2": 8.32, "asymmetry": 0.11, "Vzz_axis": "towards a neighbouring Pd", "isotope": "17O", "quadrupole_coupling_size_MHz": 5.15, "highest_NQR_line_MHz": 1.54}, "O3": {"Vzz_1e21_V_per_m2": 11.1, "asymmetry": 0.16, "Vzz_axis": "towards a neighbouring Pd", "isotope": "17O", "quadrupole_coupling_size_MHz": 6.84, "highest_NQR_line_MHz": 2.04}}}, "ground_state": {"method": "r²SCAN", "program": "dft", "energy_above_hull_meV_per_atom": 0, "magnetic_order": "none"}, "notes_on_the_results": {"notes": ["In 10²¹ V/m², Vzz comes out as −7.71 (asymmetry 0.78) at Pd. That isn't given as a value, since it's what is left of large parts that cancel, on which our codes have disagreed.", "By Löwdin's projections, O1's p orbital along the axis of Vzz holds 1.43 electrons, and the two across it 1.73 each on average; O2's p orbital along the axis of Vzz holds 1.50 electrons, and the two across it 1.69 each on average; O3's p orbital along the axis of Vzz holds 1.46 electrons, and the two across it 1.71 each on average. These counts move charge from anions to cations, so they compare only between sites with like neighbours, and to about 0.03 electron. In our tests such counts followed large changes of a gradient, but not always those of about 10%.", "The remaining notes are on the crystal's structure and ground state.", "In r²SCAN, a gap as narrow as this crystal's is often half the real one, or less."]}, "run_times": {"this_property": ["r²SCAN single point with electric field gradients (12 atoms, 200 k-points): 51 s on 4 vCPUs (Intel Xeon).", "r²SCAN single point (12 atoms, 200 k-points): 92 s on 4 vCPUs (Intel Xeon).", "Together these used 9.5 vCPU-minutes."]}}